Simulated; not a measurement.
{"formula": "CaAgAu2Ga2", "space_group": "P-3m1", "property": "optical response and colour of a metal", "method": {"name": "r²SCAN", "program": "dft", "known_error": "In our tests on 21 metals, its reflectance near 633 nm missed the measured one by 4 percentage points in the median, but by 19 to 28 in copper, TiN and AuAl₂, and in an earlier test by 38 in VN."}, "notes": ["The spectrum is that of independent particles, without local fields or spin–orbit coupling. The free electrons' damping isn't calculated, but taken as 0.1 eV. The transitions between bands are smeared by 0.1 eV, and their lifetimes, which would smooth peaks and dips, are left out.", "A reflectance is a flat surface's at normal incidence, and the colour is that of its mirror reflection in daylight. They and ε are means over polarisations. The film is free-standing and has that mean ε, and the sunlight is AM1.5G. The sphere is far smaller than the wavelength, and a value for a range is a mean over photon energy.", "r²SCAN puts the filled d bands of Au too high, so any transitions from them begin too low, in a true metal by some tenths of an eV.", "The lowest plasmon is taken as the first energy at which ε₁ rises through zero with an ε₂ under 2, or under 5 if that zero is sharp. The strongest peak of energy loss can lie far higher. Over 8 eV ε₁ often grazes zero, so the plasmon can be many eV wide, and another zero could have counted. Its energy hasn't been tested against measurement."], "values": {"unscreened_plasma_energy_of_free_electrons_eV": 6.44, "least_unscreened_plasma_energy_over_polarisations_eV": 5.14, "polarisation_of_plasmon_and_onset": "across c", "lowest_plasmon_eV": 11.7, "interband_onset_eV": null, "reflectance_percent": {"450 nm": 57, "550 nm": 66, "633 nm": 63, "650 nm": 63}, "permittivity_at_633_nm": {"ε1": -7.7, "ε2": 15}, "interband_ε2": {"0.5 eV": 41, "0.75 eV": 17, "1 eV": 18, "1.25 eV": 29, "1.5 eV": 20, "2 eV": 15, "3 eV": 8.5, "5 eV": 5.5}, "plasmonic_quality_−ε1/ε2_at_633_nm": 0.51, "colour_CIELAB": {"L*": 84, "a*": -4, "b*": 6, "C*": 8}, "sunlight_absorbed_by_an_opaque_piece_percent": 31, "daylight_through_a_10_nm_film_percent": 28, "width_of_hyperbolic_range_eV": 0.0, "absorption_of_a_small_sphere_in_water_um2_per_um3": {"400 to 700 nm": 22, "700 to 1350 nm": 4.9}, "mean_interband_ε2_from_800_to_2500_nm": 23}, "structure": {"cell": {"a": 4.463, "c": 6.825}, "sites": [["Ca", "1a", 0, 0, 0], ["Ag", "1b", 0, 0, 0.5], ["Au", "2d", "1/3", "2/3", 0.2865], ["Ga", "2d", "1/3", "2/3", 0.7053]], "relaxed_in": "r²SCAN", "starting_structure": "a calculated one from the Alexandria database"}, "ground_state": {"method": "r²SCAN", "program": "dft", "energy_above_hull_meV_per_atom": 18, "magnetic_order": "none"}, "notes_on_the_results": {"notes": ["The free electrons' plasma energy is 6.44 eV (7.0 across c and 5.1 along c). The plasmon is given for light polarised across c, where the crystal conducts best. That polarisation's ε₁ first rises through zero at 8.60 eV, but with an ε₂ of 2.6 that is too damped to count as a plasmon. With such a loss a zero counts only if its width is under a fifth of its energy, and this one's width is more than that energy. The lowest zero that is sharp, or has little loss, is the plasmon at 11.70 eV.", "Up to 8 eV, the mean ε₂ of the transitions between bands has a local peak of 29 at 1.3 eV. For light polarised across c, the ε₂ of the transitions between bands is already over 1 at 0.3 eV, the lowest energy that is looked at, so no onset is given. A clear window, in which it stays under 1 just above the plasmon, is looked for only where the plasmon lies under 5 eV.", "At 633 nm, by axis, ε is −13 + 14i across c and 3.2 + 17i along c. Depending on the polarisation, it reflects 70% across c and 48% along c, a contrast of 22 points.", "The absorption of a small sphere of it in water has no strong, clear peak between 0.5 and 5 eV, but rises to 82 μm² per μm³ by 5 eV. The sphere's plasmon needs ε₁ near −3.5 and a small ε₂.", "From 4.30 eV to 4.92 eV, ε₁ is negative for one polarisation and positive for another, and that is the widest of several such stretches. But to count as hyperbolic it has to be larger in size than ε₂ in both, and no such range is 0.05 eV wide. Within that stretch it comes nearest at 4.72 eV, where ε is −1.6 + 5.4i across c and 0.29 + 5.3i along c."]}, "run_times": {"this_property": ["r²SCAN single point with independent-particle optics (6 atoms, 700 k-points, 88 bands, k·p interpolation between the k-points): 81 s on 4 vCPUs (AMD EPYC)."]}}